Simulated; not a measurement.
{"material": "amorphous La₀.₈Si₀.₂O₁.₆ on 4H-SiC", "family": "amorphous insulators on GaN and silicon carbide", "design": {"channel": "4H-SiC", "host": "La", "guest": "Si", "share": 0.2, "nitrogen": 0}, "what": "one periodic stack of amorphous La₀.₈Si₀.₂O₁.₆ and 4H-SiC(0001), with two interfaces", "formula": "La28C120H24O68Si127", "method": "Quenched from the melt with the learned potential PET-MAD, and partly relaxed in r²SCAN with the channel's inner planes held. The barriers use this stack's line-up, HSE06 edges for the channel, and dielectric-dependent PBE0 edges for the vibrating glass. The channel is two mirrored halves, whose backs are capped with hydrogen and face each other across a gap.", "check_against_measurements": {"summary": "Barriers for holes were compared with 18 photoemission values from three groups, mostly of simple oxides on GaN. A change of insulator within one group's values was 0.63 eV off, against 1.03 eV for predicting no change, but among the metal oxides alone it was hardly better than predicting no change. Barriers for electrons failed the same check (1.6 eV off, no better than no change), and oxynitrides, the interface's own dipole and the other properties are unchecked.", "properties": {"barrier for holes": {"bar": "missed, with an error in a change of 0.63 eV, where 0.5 was allowed and predicting no change gives 1.03", "least_change_taken_as_resolved": "0.65 eV"}}, "failed": {"barrier for electrons": "an error in a change of 1.63 eV, against a bar of 0.50 and 1.60 for predicting no change"}}, "known_limit": "Against 12 measured cases on GaN and SiC, ten of this method's conduction edges were within about 0.8 eV, as often high as low. MgO's was about 3 eV too low, and that of an oxide of Al and Ti 1.5 eV too high. So a change in the barrier for electrons between insulators was no better than predicting none.", "caveats": ["By our own rule, a cell is partly crystallised if its cations' strongest Bragg peak is over half a perfect crystal's. Glassy ones have 0.15 to 0.4 of it, and some lie between.", "The hybrid's gaps of these glasses can miss those of real films by about 2 eV either way. Silica's is 9.9 eV against a measured 8.9 (Afanas'ev and Stesmans, 2000), and MgO's barriers on GaN are 2.3 eV for holes and 0.1 for electrons, against a measured 1.2 and 2.8 (Supardan and colleagues, 2019)."], "quench_ps": 13.8, "partly_crystallised": false, "strongest_bragg_peak_of_the_cations": 0.289, "barriers_ev": {"electrons": 1.806, "holes": 0.888}, "r2scan_gap_at_one_k_point_ev": 2.005, "largest_force_left_ev_angstrom": 0.201, "structure_from_learned_potential": {"lattice_angstrom": [[9.228, 5.328, 0.0], [-9.228, 5.328, 0.0], [0.0, 0.0, 46.155]], "sites_fractional": [["Si", 0.0003, 0.501, 0.5922], ["Si", 0.1696, 0.8388, 0.5934], ["Si", 0.9986, 0.0011, 0.5947], ["Si", 0.1643, 0.3337, 0.5959], ["Si", 0.3337, 0.6679, 0.596], ["Si", 0.3318, 0.1675, 0.5932], ["Si", 0.5026, 0.5044, 0.5939], ["Si", 0.6673, 0.8348, 0.5922], ["Si", 0.4979, 0.0023, 0.5916], ["Si", 0.6687, 0.335, 0.5933], ["Si", 0.8353, 0.6694, 0.591], ["Si", 0.8342, 0.1705, 0.5922], ["C", 0.1677, 0.6694, 0.5813], ["C", 0.3326, 0.0026, 0.5787], ["C", 0.166, 0.1683, 0.581], ["C", 0.3337, 0.5011, 0.5817], ["C", 0.4995, 0.8344, 0.5807], ["C", 0.5011, 0.3357, 0.5815], ["C", 0.6673, 0.6686, 0.5788], ["C", 0.8327, 0.0025, 0.5802], ["C", 0.6662, 0.1683, 0.5796], ["C", 0.8335, 0.5012, 0.5794], ["C", 0.0024, 0.8359, 0.5801], ["C", 0.0011, 0.3354, 0.5794], ["Si", 0.1671, 0.6671, 0.5394], ["Si", 0.3327, 0.0003, 0.5384], ["Si", 0.1664, 0.1671, 0.5396], ["Si", 0.3332, 0.5001, 0.5399], ["Si", 0.4996, 0.833, 0.5392], ["Si", 0.5, 0.3338, 0.5394], ["Si", 0.6663, 0.6668, 0.5384], ["Si", 0.8334, 0.0006, 0.539], ["Si", 0.6666, 0.167, 0.5386], ["Si", 0.8332, 0.4999, 0.5385], ["Si", 0.0009, 0.8342, 0.539], ["Si", 0.0006, 0.3336, 0.5388], ["C", 0.1667, 0.5, 0.5257], ["C", 0.3333, 0.8333, 0.5257], ["C", 0.1667, 1.0, 0.5257], ["C", 0.3333, 0.3333, 0.5257], ["C", 0.5, 0.6667, 0.5257], ["C", 0.5, 0.1667, 0.5257], ["C", 0.6667, 0.5, 0.5257], ["C", 0.8333, 0.8333, 0.5257], ["C", 0.6667, 1.0, 0.5257], ["C", 0.8333, 0.3333, 0.5257], ["C", 0.0, 0.6667, 0.5257], ["C", 0.0, 0.1667, 0.5257], ["Si", 0.1667, 0.5, 0.4846], ["Si", 0.3333, 0.8333, 0.4846], ["Si", 0.1667, 1.0, 0.4846], ["Si", 0.3333, 0.3333, 0.4846], ["Si", 0.5, 0.6667, 0.4846], ["Si", 0.5, 0.1667, 0.4846], ["Si", 0.6667, 0.5, 0.4846], ["Si", 0.8333, 0.8333, 0.4846], ["Si", 0.6667, 1.0, 0.4846], ["Si", 0.8333, 0.3333, 0.4846], ["Si", 0.0, 0.6667, 0.4846], ["Si", 0.0, 0.1667, 0.4846], ["C", 0.1667, 0.6667, 0.471], ["C", 0.3333, 0.0, 0.471], ["C", 0.1667, 0.1667, 0.471], ["C", 0.3333, 0.5, 0.471], ["C", 0.5, 0.8333, 0.471], ["C", 0.5, 0.3333, 0.471], ["C", 0.6667, 0.6667, 0.471], ["C", 0.8333, 0.0, 0.471], ["C", 0.6667, 0.1667, 0.471], ["C", 0.8333, 0.5, 0.471], ["C", 0.0, 0.8333, 0.471], ["C", 0.0, 0.3333, 0.471], ["Si", 0.1667, 0.6667, 0.4301], ["Si", 0.3333, 0.0, 0.4301], ["Si", 0.1667, 0.1667, 0.4301], ["Si", 0.3333, 0.5, 0.4301], ["Si", 0.5, 0.8333, 0.4301], ["Si", 0.5, 0.3333, 0.4301], ["Si", 0.6667, 0.6667, 0.4301], ["Si", 0.8333, 0.0, 0.4301], ["Si", 0.6667, 0.1667, 0.4301], ["Si", 0.8333, 0.5, 0.4301], ["Si", 0.0, 0.8333, 0.4301], ["Si", 0.0, 0.3333, 0.4301], ["C", 1.0, 0.5, 0.4166], ["C", 0.1667, 0.8333, 0.4166], ["C", 0.0, 0.0, 0.4166], ["C", 0.1667, 0.3333, 0.4166], ["C", 0.3333, 0.6667, 0.4166], ["C", 0.3333, 0.1667, 0.4166], ["C", 0.5, 0.5, 0.4166], ["C", 0.6667, 0.8333, 0.4166], ["C", 0.5, 1.0, 0.4166], ["C", 0.6667, 0.3333, 0.4166], ["C", 0.8333, 0.6667, 0.4166], ["C", 0.8333, 0.1667, 0.4166], ["Si", 1.0, 0.5, 0.3755], ["Si", 0.1667, 0.8333, 0.3755], ["Si", 0.0, 0.0, 0.3755], ["Si", 0.1667, 0.3333, 0.3755], ["Si", 0.3333, 0.6667, 0.3755], ["Si", 0.3333, 0.1667, 0.3755], ["Si", 0.5, 0.5, 0.3755], ["Si", 0.6667, 0.8333, 0.3755], ["Si", 0.5, 1.0, 0.3755], ["Si", 0.6667, 0.3333, 0.3755], ["Si", 0.8333, 0.6667, 0.3755], ["Si", 0.8333, 0.1667, 0.3755], ["C", 0.1667, 0.6667, 0.3619], ["C", 0.3333, 0.0, 0.3619], ["C", 0.1667, 0.1667, 0.3619], ["C", 0.3333, 0.5, 0.3619], ["C", 0.5, 0.8333, 0.3619], ["C", 0.5, 0.3333, 0.3619], ["C", 0.6667, 0.6667, 0.3619], ["C", 0.8333, 0.0, 0.3619], ["C", 0.6667, 0.1667, 0.3619], ["C", 0.8333, 0.5, 0.3619], ["C", 0.0, 0.8333, 0.3619], ["C", 0.0, 0.3333, 0.3619], ["H", 0.1667, 0.6667, 0.3387], ["H", 0.3333, 0.0, 0.3387], ["H", 0.1667, 0.1667, 0.3387], ["H", 0.3333, 0.5, 0.3387], ["H", 0.5, 0.8333, 0.3387], ["H", 0.5, 0.3333, 0.3387], ["H", 0.6667, 0.6667, 0.3387], ["H", 0.8333, 0.0, 0.3387], ["H", 0.6667, 0.1667, 0.3387], ["H", 0.8333, 0.5, 0.3387], ["H", 0.0, 0.8333, 0.3387], ["H", 0.0, 0.3333, 0.3387], ["Si", 0.9974, 0.494, 0.9991], ["Si", 0.1666, 0.8362, 0.9985], ["Si", 0.9978, 0.9973, 0.9986], ["Si", 0.1661, 0.3294, 0.9974], ["Si", 0.3289, 0.6653, 0.9988], ["Si", 0.3404, 0.1702, 0.9989], ["Si", 0.5014, 0.4978, 0.0001], ["Si", 0.6637, 0.8309, 0.0025], ["Si", 0.4978, 0.9985, 0.0012], ["Si", 0.6662, 0.3332, 0.0012], ["Si", 0.835, 0.6647, 0.9972], ["Si", 0.8304, 0.1637, 0.0029], ["C", 0.163, 0.6654, 0.0127], ["C", 0.3338, 0.0005, 0.0133], ["C", 0.1677, 0.1647, 0.0121], ["C", 0.3318, 0.4981, 0.0125], ["C", 0.4966, 0.8312, 0.0143], ["C", 0.5009, 0.3338, 0.0147], ["C", 0.6687, 0.666, 0.013], ["C", 0.8325, 0.9978, 0.0146], ["C", 0.6644, 0.1651, 0.0148], ["C", 0.8345, 0.5003, 0.0132], ["C", 0.9982, 0.8317, 0.0127], ["C", 0.0002, 0.3298, 0.0132], ["Si", 0.1657, 0.6665, 0.0538], ["Si", 0.333, 0.0, 0.0543], ["Si", 0.1671, 0.1665, 0.0536], ["Si", 0.3326, 0.4992, 0.0538], ["Si", 0.4988, 0.8326, 0.0549], ["Si", 0.5002, 0.3333, 0.0549], ["Si", 0.6675, 0.6664, 0.0543], ["Si", 0.8338, 0.9996, 0.0551], ["Si", 0.666, 0.1669, 0.0553], ["Si", 0.8335, 0.5004, 0.0541], ["Si", 0.9995, 0.8327, 0.0538], ["Si", 0.0009, 0.3332, 0.0544], ["C", 0.1667, 0.5, 0.0681], ["C", 0.3333, 0.8333, 0.0681], ["C", 0.1667, 1.0, 0.0681], ["C", 0.3333, 0.3333, 0.0681], ["C", 0.5, 0.6667, 0.0681], ["C", 0.5, 0.1667, 0.0681], ["C", 0.6667, 0.5, 0.0681], ["C", 0.8333, 0.8333, 0.0681], ["C", 0.6667, 1.0, 0.0681], ["C", 0.8333, 0.3333, 0.0681], ["C", 0.0, 0.6667, 0.0681], ["C", 0.0, 0.1667, 0.0681], ["Si", 0.1667, 0.5, 0.1091], ["Si", 0.3333, 0.8333, 0.1091], ["Si", 0.1667, 1.0, 0.1091], ["Si", 0.3333, 0.3333, 0.1091], ["Si", 0.5, 0.6667, 0.1091], ["Si", 0.5, 0.1667, 0.1091], ["Si", 0.6667, 0.5, 0.1091], ["Si", 0.8333, 0.8333, 0.1091], ["Si", 0.6667, 1.0, 0.1091], ["Si", 0.8333, 0.3333, 0.1091], ["Si", 0.0, 0.6667, 0.1091], ["Si", 0.0, 0.1667, 0.1091], ["C", 0.1667, 0.6667, 0.1228], ["C", 0.3333, 0.0, 0.1228], ["C", 0.1667, 0.1667, 0.1228], ["C", 0.3333, 0.5, 0.1228], ["C", 0.5, 0.8333, 0.1228], ["C", 0.5, 0.3333, 0.1228], ["C", 0.6667, 0.6667, 0.1228], ["C", 0.8333, 0.0, 0.1228], ["C", 0.6667, 0.1667, 0.1228], ["C", 0.8333, 0.5, 0.1228], ["C", 0.0, 0.8333, 0.1228], ["C", 0.0, 0.3333, 0.1228], ["Si", 0.1667, 0.6667, 0.1637], ["Si", 0.3333, 0.0, 0.1637], ["Si", 0.1667, 0.1667, 0.1637], ["Si", 0.3333, 0.5, 0.1637], ["Si", 0.5, 0.8333, 0.1637], ["Si", 0.5, 0.3333, 0.1637], ["Si", 0.6667, 0.6667, 0.1637], ["Si", 0.8333, 0.0, 0.1637], ["Si", 0.6667, 0.1667, 0.1637], ["Si", 0.8333, 0.5, 0.1637], ["Si", 0.0, 0.8333, 0.1637], ["Si", 0.0, 0.3333, 0.1637], ["C", 1.0, 0.5, 0.1772], ["C", 0.1667, 0.8333, 0.1772], ["C", 0.0, 0.0, 0.1772], ["C", 0.1667, 0.3333, 0.1772], ["C", 0.3333, 0.6667, 0.1772], ["C", 0.3333, 0.1667, 0.1772], ["C", 0.5, 0.5, 0.1772], ["C", 0.6667, 0.8333, 0.1772], ["C", 0.5, 1.0, 0.1772], ["C", 0.6667, 0.3333, 0.1772], ["C", 0.8333, 0.6667, 0.1772], ["C", 0.8333, 0.1667, 0.1772], ["Si", 1.0, 0.5, 0.2182], ["Si", 0.1667, 0.8333, 0.2182], ["Si", 0.0, 0.0, 0.2182], ["Si", 0.1667, 0.3333, 0.2182], ["Si", 0.3333, 0.6667, 0.2182], ["Si", 0.3333, 0.1667, 0.2182], ["Si", 0.5, 0.5, 0.2182], ["Si", 0.6667, 0.8333, 0.2182], ["Si", 0.5, 1.0, 0.2182], ["Si", 0.6667, 0.3333, 0.2182], ["Si", 0.8333, 0.6667, 0.2182], ["Si", 0.8333, 0.1667, 0.2182], ["C", 0.1667, 0.6667, 0.2319], ["C", 0.3333, 0.0, 0.2319], ["C", 0.1667, 0.1667, 0.2319], ["C", 0.3333, 0.5, 0.2319], ["C", 0.5, 0.8333, 0.2319], ["C", 0.5, 0.3333, 0.2319], ["C", 0.6667, 0.6667, 0.2319], ["C", 0.8333, 0.0, 0.2319], ["C", 0.6667, 0.1667, 0.2319], ["C", 0.8333, 0.5, 0.2319], ["C", 0.0, 0.8333, 0.2319], ["C", 0.0, 0.3333, 0.2319], ["H", 0.1667, 0.6667, 0.2551], ["H", 0.3333, 0.0, 0.2551], ["H", 0.1667, 0.1667, 0.2551], ["H", 0.3333, 0.5, 0.2551], ["H", 0.5, 0.8333, 0.2551], ["H", 0.5, 0.3333, 0.2551], ["H", 0.6667, 0.6667, 0.2551], ["H", 0.8333, 0.0, 0.2551], ["H", 0.6667, 0.1667, 0.2551], ["H", 0.8333, 0.5, 0.2551], ["H", 0.0, 0.8333, 0.2551], ["H", 0.0, 0.3333, 0.2551], ["Si", 0.3379, 0.0119, 0.6429], ["O", 0.7271, 0.0212, 0.6852], ["La", 0.1978, 0.0671, 0.7984], ["O", 0.6229, 0.4077, 0.7929], ["O", 0.2569, 0.541, 0.8468], ["O", 0.7902, 0.2999, 0.7476], ["La", 0.6036, 0.0171, 0.8759], ["O", 0.7807, 0.8273, 0.8651], ["O", 0.5353, 0.5293, 0.6298], ["O", 0.1589, 0.6864, 0.6932], ["La", 0.2395, 0.1431, 0.7175], ["La", 0.407, 0.4763, 0.7804], ["O", 0.1433, 0.4683, 0.8999], ["O", 0.8019, 0.1401, 0.9673], ["La", 0.4191, 0.2214, 0.8622], ["La", 0.8857, 0.5401, 0.7706], ["O", 0.1909, 0.8647, 0.6295], ["O", 0.0354, 0.1489, 0.9058], ["O", 0.3814, 0.9881, 0.7813], ["Si", 0.6586, 0.9934, 0.9541], ["O", 0.165, 0.0615, 0.8598], ["La", 0.0958, 0.2355, 0.8579], ["O", 0.8366, 0.6587, 0.9616], ["La", 0.5012, 0.8588, 0.6696], ["O", 0.1234, 0.6244, 0.7717], ["O", 0.3374, 0.1525, 0.629], ["La", 0.6326, 0.8324, 0.7404], ["O", 0.9842, 0.9937, 0.9635], ["O", 0.919, 0.7118, 0.7272], ["O", 0.9866, 0.4738, 0.9641], ["La", 0.5031, 0.4851, 0.6975], ["O", 0.8607, 0.8081, 0.7752], ["O", 0.3254, 0.6683, 0.9639], ["O", 0.601, 0.1752, 0.8395], ["O", 0.9108, 0.9724, 0.7292], ["O", 0.5566, 0.5778, 0.7408], ["O", 0.8823, 0.3401, 0.8052], ["Si", 0.838, 0.3377, 0.6419], ["O", 0.8484, 0.4548, 0.9069], ["O", 0.5021, 0.9359, 0.7219], ["La", 0.6163, 0.1628, 0.7899], ["O", 0.7327, 0.0249, 0.7768], ["O", 0.3344, 0.6731, 0.6309], ["O", 0.7006, 0.9977, 0.9211], ["O", 0.1548, 0.8554, 0.82], ["O", 0.9832, 0.9916, 0.6289], ["La", 0.0587, 0.6627, 0.9308], ["O", 0.3719, 0.3264, 0.9029], ["O", 0.1283, 0.9404, 0.7504], ["O", 0.3733, 0.0083, 0.6759], ["O", 0.4781, 0.0049, 0.6272], ["Si", 0.9507, 0.8591, 0.7449], ["O", 0.3249, 0.2998, 0.8222], ["La", 0.1839, 0.5018, 0.67], ["La", 0.01, 0.8126, 0.8588], ["O", 0.8516, 0.602, 0.8215], ["O", 0.1611, 0.325, 0.9619], ["O", 0.1507, 0.3326, 0.6305], ["La", 0.9643, 0.2304, 0.7721], ["O", 0.8626, 0.3464, 0.6757], ["Si", 0.2303, 0.6036, 0.8772], ["La", 0.9635, 0.0982, 0.6703], ["O", 0.4248, 0.7145, 0.7713], ["La", 0.3598, 0.5188, 0.9328], ["La", 0.7621, 0.8921, 0.8143], ["Si", 0.676, 0.521, 0.8198], ["O", 0.4142, 0.6408, 0.6913], ["O", 0.8236, 0.6717, 0.6269], ["O", 0.5183, 0.9992, 0.9651], ["O", 0.5404, 0.8555, 0.836], ["La", 0.9395, 0.277, 0.9246], ["O", 0.1359, 0.6829, 0.8731], ["O", 0.2111, 0.2583, 0.7613], ["O", 0.8547, 0.2034, 0.8715], ["O", 0.5492, 0.1816, 0.8992], ["O", 0.6074, 0.6257, 0.8148], ["O", 0.9805, 0.4857, 0.6283], ["O", 0.6672, 0.8142, 0.6284], ["La", 0.9918, 0.7434, 0.6767], ["O", 0.3651, 0.1846, 0.9642], ["O", 0.1921, 0.304, 0.6924], ["O", 0.8339, 0.1916, 0.6281], ["La", 0.3043, 0.7628, 0.8111], ["O", 0.4918, 0.273, 0.7133], ["Si", 0.6837, 0.6772, 0.6408], ["La", 0.8306, 0.389, 0.8551], ["La", 0.6518, 0.1872, 0.708], ["O", 0.66, 0.849, 0.9665], ["O", 0.389, 0.706, 0.8925], ["La", 0.54, 0.6342, 0.8655], ["O", 0.5111, 0.4941, 0.9653], ["O", 0.0226, 0.8415, 0.9096], ["O", 0.9938, 0.104, 0.8123], ["O", 0.6272, 0.4567, 0.8526], ["O", 0.6934, 0.3365, 0.6291], ["O", 0.0836, 0.9736, 0.6837], ["O", 0.6127, 0.609, 0.9113], ["La", 0.2658, 0.8014, 0.7389], ["La", 0.6137, 0.3879, 0.9301], ["O", 0.7121, 0.6861, 0.6746], ["La", 0.8102, 0.8246, 0.9252], ["La", 0.1855, 0.0892, 0.9296], ["O", 0.1706, 0.8512, 0.9637]]}, "structure_after_r2scan": {"lattice_angstrom": [[9.228, 5.328, 0.0], [-9.228, 5.328, 0.0], [0.0, 0.0, 46.155]], "sites_fractional": [["Si", 0.0007, 0.5014, 0.592], ["Si", 0.1685, 0.8374, 0.5934], ["Si", 0.9988, 0.0003, 0.5945], ["Si", 0.1637, 0.3336, 0.596], ["Si", 0.3344, 0.6683, 0.5964], ["Si", 0.3316, 0.1663, 0.5938], ["Si", 0.5021, 0.5036, 0.5941], ["Si", 0.6677, 0.8347, 0.5921], ["Si", 0.4978, 0.0019, 0.5918], ["Si", 0.6688, 0.3349, 0.5935], ["Si", 0.8354, 0.6689, 0.5914], ["Si", 0.834, 0.1706, 0.592], ["C", 0.1682, 0.6692, 0.5812], ["C", 0.3325, 0.0018, 0.5787], ["C", 0.1666, 0.1684, 0.581], ["C", 0.3337, 0.5011, 0.5818], ["C", 0.5001, 0.8346, 0.5807], ["C", 0.5007, 0.335, 0.5817], ["C", 0.6674, 0.668, 0.5788], ["C", 0.8329, 0.0026, 0.5801], ["C", 0.6655, 0.1678, 0.5795], ["C", 0.8335, 0.5013, 0.5794], ["C", 0.0018, 0.835, 0.58], ["C", 0.001, 0.3355, 0.5792], ["Si", 0.1672, 0.6671, 0.5396], ["Si", 0.3326, 0.0001, 0.5386], ["Si", 0.1666, 0.1671, 0.5399], ["Si", 0.3331, 0.4999, 0.5402], ["Si", 0.4997, 0.833, 0.5394], ["Si", 0.4999, 0.3335, 0.5397], ["Si", 0.6664, 0.6667, 0.5386], ["Si", 0.8333, 0.0007, 0.5391], ["Si", 0.6663, 0.1668, 0.5388], ["Si", 0.8332, 0.5, 0.5387], ["Si", 0.0008, 0.8338, 0.5391], ["Si", 0.0007, 0.3336, 0.5389], ["C", 0.1667, 0.5, 0.5257], ["C", 0.3333, 0.8333, 0.5257], ["C", 0.1667, 1.0, 0.5257], ["C", 0.3333, 0.3333, 0.5257], ["C", 0.5, 0.6667, 0.5257], ["C", 0.5, 0.1667, 0.5257], ["C", 0.6667, 0.5, 0.5257], ["C", 0.8333, 0.8333, 0.5257], ["C", 0.6667, 1.0, 0.5257], ["C", 0.8333, 0.3333, 0.5257], ["C", 0.0, 0.6667, 0.5257], ["C", 0.0, 0.1667, 0.5257], ["Si", 0.1667, 0.5, 0.4846], ["Si", 0.3333, 0.8333, 0.4846], ["Si", 0.1667, 1.0, 0.4846], ["Si", 0.3333, 0.3333, 0.4846], ["Si", 0.5, 0.6667, 0.4846], ["Si", 0.5, 0.1667, 0.4846], ["Si", 0.6667, 0.5, 0.4846], ["Si", 0.8333, 0.8333, 0.4846], ["Si", 0.6667, 1.0, 0.4846], ["Si", 0.8333, 0.3333, 0.4846], ["Si", 0.0, 0.6667, 0.4846], ["Si", 0.0, 0.1667, 0.4846], ["C", 0.1667, 0.6667, 0.471], ["C", 0.3333, 0.0, 0.471], ["C", 0.1667, 0.1667, 0.471], ["C", 0.3333, 0.5, 0.471], ["C", 0.5, 0.8333, 0.471], ["C", 0.5, 0.3333, 0.471], ["C", 0.6667, 0.6667, 0.471], ["C", 0.8333, 0.0, 0.471], ["C", 0.6667, 0.1667, 0.471], ["C", 0.8333, 0.5, 0.471], ["C", 0.0, 0.8333, 0.471], ["C", 0.0, 0.3333, 0.471], ["Si", 0.1667, 0.6667, 0.4301], ["Si", 0.3333, 0.0, 0.4301], ["Si", 0.1667, 0.1667, 0.4301], ["Si", 0.3333, 0.5, 0.4301], ["Si", 0.5, 0.8333, 0.4301], ["Si", 0.5, 0.3333, 0.4301], ["Si", 0.6667, 0.6667, 0.4301], ["Si", 0.8333, 0.0, 0.4301], ["Si", 0.6667, 0.1667, 0.4301], ["Si", 0.8333, 0.5, 0.4301], ["Si", 0.0, 0.8333, 0.4301], ["Si", 0.0, 0.3333, 0.4301], ["C", 1.0, 0.5, 0.4166], ["C", 0.1667, 0.8333, 0.4166], ["C", 0.0, 0.0, 0.4166], ["C", 0.1667, 0.3333, 0.4166], ["C", 0.3333, 0.6667, 0.4166], ["C", 0.3333, 0.1667, 0.4166], ["C", 0.5, 0.5, 0.4166], ["C", 0.6667, 0.8333, 0.4166], ["C", 0.5, 1.0, 0.4166], ["C", 0.6667, 0.3333, 0.4166], ["C", 0.8333, 0.6667, 0.4166], ["C", 0.8333, 0.1667, 0.4166], ["Si", 1.0, 0.5, 0.3755], ["Si", 0.1667, 0.8333, 0.3755], ["Si", 0.0, 0.0, 0.3755], ["Si", 0.1667, 0.3333, 0.3755], ["Si", 0.3333, 0.6667, 0.3755], ["Si", 0.3333, 0.1667, 0.3755], ["Si", 0.5, 0.5, 0.3755], ["Si", 0.6667, 0.8333, 0.3755], ["Si", 0.5, 1.0, 0.3755], ["Si", 0.6667, 0.3333, 0.3755], ["Si", 0.8333, 0.6667, 0.3755], ["Si", 0.8333, 0.1667, 0.3755], ["C", 0.1667, 0.6667, 0.3619], ["C", 0.3333, 0.0, 0.3619], ["C", 0.1667, 0.1667, 0.3619], ["C", 0.3333, 0.5, 0.3619], ["C", 0.5, 0.8333, 0.3619], ["C", 0.5, 0.3333, 0.3619], ["C", 0.6667, 0.6667, 0.3619], ["C", 0.8333, 0.0, 0.3619], ["C", 0.6667, 0.1667, 0.3619], ["C", 0.8333, 0.5, 0.3619], ["C", 0.0, 0.8333, 0.3619], ["C", 0.0, 0.3333, 0.3619], ["H", 0.1667, 0.6667, 0.3387], ["H", 0.3333, 0.0, 0.3387], ["H", 0.1667, 0.1667, 0.3387], ["H", 0.3333, 0.5, 0.3387], ["H", 0.5, 0.8333, 0.3387], ["H", 0.5, 0.3333, 0.3387], ["H", 0.6667, 0.6667, 0.3387], ["H", 0.8333, 0.0, 0.3387], ["H", 0.6667, 0.1667, 0.3387], ["H", 0.8333, 0.5, 0.3387], ["H", 0.0, 0.8333, 0.3387], ["H", 0.0, 0.3333, 0.3387], ["Si", 0.9976, 0.4915, 0.9994], ["Si", 0.1652, 0.8329, 0.9984], ["Si", 0.9994, 0.9965, 0.9983], ["Si", 0.1663, 0.3292, 0.9975], ["Si", 0.3285, 0.6639, 0.9989], ["Si", 0.3375, 0.1662, 0.9984], ["Si", 0.5011, 0.4984, 0.9997], ["Si", 0.6639, 0.8302, 0.0025], ["Si", 0.4945, 0.9946, 0.0013], ["Si", 0.6658, 0.3323, 0.0088], ["Si", 0.8347, 0.6662, 0.997], ["Si", 0.8319, 0.1622, 0.0031], ["C", 0.1622, 0.6632, 0.0129], ["C", 0.3323, 0.9984, 0.0133], ["C", 0.168, 0.1644, 0.0121], ["C", 0.3324, 0.4975, 0.0126], ["C", 0.4965, 0.83, 0.0144], ["C", 0.4993, 0.3322, 0.0146], ["C", 0.6681, 0.6651, 0.0129], ["C", 0.833, 0.9967, 0.0146], ["C", 0.6637, 0.1635, 0.0148], ["C", 0.8338, 0.4994, 0.0133], ["C", 0.9983, 0.8306, 0.0129], ["C", 0.9997, 0.3283, 0.0136], ["Si", 0.1659, 0.666, 0.0537], ["Si", 0.3321, 0.999, 0.0541], ["Si", 0.1668, 0.1659, 0.0534], ["Si", 0.3328, 0.4996, 0.0536], ["Si", 0.4981, 0.8318, 0.0548], ["Si", 0.4988, 0.333, 0.0555], ["Si", 0.6674, 0.667, 0.0541], ["Si", 0.8345, 0.9993, 0.0549], ["Si", 0.6657, 0.1656, 0.056], ["Si", 0.8344, 0.5014, 0.055], ["Si", 0.9995, 0.8329, 0.0536], ["Si", 0.0013, 0.3327, 0.0544], ["C", 0.1667, 0.5, 0.0681], ["C", 0.3333, 0.8333, 0.0681], ["C", 0.1667, 1.0, 0.0681], ["C", 0.3333, 0.3333, 0.0681], ["C", 0.5, 0.6667, 0.0681], ["C", 0.5, 0.1667, 0.0681], ["C", 0.6667, 0.5, 0.0681], ["C", 0.8333, 0.8333, 0.0681], ["C", 0.6667, 1.0, 0.0681], ["C", 0.8333, 0.3333, 0.0681], ["C", 0.0, 0.6667, 0.0681], ["C", 0.0, 0.1667, 0.0681], ["Si", 0.1667, 0.5, 0.1091], ["Si", 0.3333, 0.8333, 0.1091], ["Si", 0.1667, 1.0, 0.1091], ["Si", 0.3333, 0.3333, 0.1091], ["Si", 0.5, 0.6667, 0.1091], ["Si", 0.5, 0.1667, 0.1091], ["Si", 0.6667, 0.5, 0.1091], ["Si", 0.8333, 0.8333, 0.1091], ["Si", 0.6667, 1.0, 0.1091], ["Si", 0.8333, 0.3333, 0.1091], ["Si", 0.0, 0.6667, 0.1091], ["Si", 0.0, 0.1667, 0.1091], ["C", 0.1667, 0.6667, 0.1228], ["C", 0.3333, 0.0, 0.1228], ["C", 0.1667, 0.1667, 0.1228], ["C", 0.3333, 0.5, 0.1228], ["C", 0.5, 0.8333, 0.1228], ["C", 0.5, 0.3333, 0.1228], ["C", 0.6667, 0.6667, 0.1228], ["C", 0.8333, 0.0, 0.1228], ["C", 0.6667, 0.1667, 0.1228], ["C", 0.8333, 0.5, 0.1228], ["C", 0.0, 0.8333, 0.1228], ["C", 0.0, 0.3333, 0.1228], ["Si", 0.1667, 0.6667, 0.1637], ["Si", 0.3333, 0.0, 0.1637], ["Si", 0.1667, 0.1667, 0.1637], ["Si", 0.3333, 0.5, 0.1637], ["Si", 0.5, 0.8333, 0.1637], ["Si", 0.5, 0.3333, 0.1637], ["Si", 0.6667, 0.6667, 0.1637], ["Si", 0.8333, 0.0, 0.1637], ["Si", 0.6667, 0.1667, 0.1637], ["Si", 0.8333, 0.5, 0.1637], ["Si", 0.0, 0.8333, 0.1637], ["Si", 0.0, 0.3333, 0.1637], ["C", 1.0, 0.5, 0.1772], ["C", 0.1667, 0.8333, 0.1772], ["C", 0.0, 0.0, 0.1772], ["C", 0.1667, 0.3333, 0.1772], ["C", 0.3333, 0.6667, 0.1772], ["C", 0.3333, 0.1667, 0.1772], ["C", 0.5, 0.5, 0.1772], ["C", 0.6667, 0.8333, 0.1772], ["C", 0.5, 1.0, 0.1772], ["C", 0.6667, 0.3333, 0.1772], ["C", 0.8333, 0.6667, 0.1772], ["C", 0.8333, 0.1667, 0.1772], ["Si", 1.0, 0.5, 0.2182], ["Si", 0.1667, 0.8333, 0.2182], ["Si", 0.0, 0.0, 0.2182], ["Si", 0.1667, 0.3333, 0.2182], ["Si", 0.3333, 0.6667, 0.2182], ["Si", 0.3333, 0.1667, 0.2182], ["Si", 0.5, 0.5, 0.2182], ["Si", 0.6667, 0.8333, 0.2182], ["Si", 0.5, 1.0, 0.2182], ["Si", 0.6667, 0.3333, 0.2182], ["Si", 0.8333, 0.6667, 0.2182], ["Si", 0.8333, 0.1667, 0.2182], ["C", 0.1667, 0.6667, 0.2319], ["C", 0.3333, 0.0, 0.2319], ["C", 0.1667, 0.1667, 0.2319], ["C", 0.3333, 0.5, 0.2319], ["C", 0.5, 0.8333, 0.2319], ["C", 0.5, 0.3333, 0.2319], ["C", 0.6667, 0.6667, 0.2319], ["C", 0.8333, 0.0, 0.2319], ["C", 0.6667, 0.1667, 0.2319], ["C", 0.8333, 0.5, 0.2319], ["C", 0.0, 0.8333, 0.2319], ["C", 0.0, 0.3333, 0.2319], ["H", 0.1667, 0.6667, 0.2551], ["H", 0.3333, 0.0, 0.2551], ["H", 0.1667, 0.1667, 0.2551], ["H", 0.3333, 0.5, 0.2551], ["H", 0.5, 0.8333, 0.2551], ["H", 0.5, 0.3333, 0.2551], ["H", 0.6667, 0.6667, 0.2551], ["H", 0.8333, 0.0, 0.2551], ["H", 0.6667, 0.1667, 0.2551], ["H", 0.8333, 0.5, 0.2551], ["H", 0.0, 0.8333, 0.2551], ["H", 0.0, 0.3333, 0.2551], ["Si", 0.3352, 0.0058, 0.6431], ["O", 0.7445, 0.0327, 0.6841], ["La", 0.2025, 0.056, 0.7948], ["O", 0.6383, 0.4094, 0.7944], ["O", 0.2652, 0.5369, 0.8457], ["O", 0.8033, 0.3013, 0.7482], ["La", 0.6056, 0.0209, 0.8761], ["O", 0.7949, 0.8246, 0.8661], ["O", 0.5343, 0.5286, 0.6299], ["O", 0.1347, 0.6736, 0.6958], ["La", 0.2493, 0.1488, 0.7161], ["La", 0.4136, 0.4735, 0.7822], ["O", 0.1428, 0.4519, 0.8983], ["O", 0.7976, 0.1374, 0.9677], ["La", 0.4223, 0.2122, 0.8588], ["La", 0.8998, 0.5433, 0.7719], ["O", 0.1883, 0.8612, 0.6295], ["O", 0.0269, 0.1308, 0.909], ["O", 0.391, 0.9923, 0.7793], ["Si", 0.656, 0.9901, 0.9542], ["O", 0.1754, 0.0652, 0.8704], ["La", 0.1024, 0.2292, 0.8606], ["O", 0.8372, 0.6565, 0.9619], ["La", 0.5215, 0.8707, 0.6695], ["O", 0.1389, 0.6526, 0.7748], ["O", 0.3362, 0.1482, 0.6295], ["La", 0.6411, 0.8357, 0.7416], ["O", 0.9901, 0.9927, 0.9634], ["O", 0.8998, 0.7149, 0.7292], ["O", 0.9785, 0.4675, 0.9648], ["La", 0.4989, 0.4925, 0.6989], ["O", 0.9277, 0.8294, 0.7822], ["O", 0.3243, 0.667, 0.964], ["O", 0.6176, 0.1788, 0.8396], ["O", 0.9202, 0.9836, 0.7381], ["O", 0.561, 0.5795, 0.7425], ["O", 0.9024, 0.3471, 0.8051], ["Si", 0.8408, 0.3403, 0.6416], ["O", 0.8389, 0.4389, 0.9081], ["O", 0.524, 0.9509, 0.7222], ["La", 0.6262, 0.1651, 0.7897], ["O", 0.7379, 0.0218, 0.7798], ["O", 0.3375, 0.6755, 0.6313], ["O", 0.6984, 0.9978, 0.9212], ["O", 0.224, 0.9081, 0.829], ["O", 0.9834, 0.989, 0.6286], ["La", 0.0547, 0.6525, 0.9313], ["O", 0.3796, 0.3397, 0.8996], ["O", 0.1456, 0.9374, 0.7454], ["O", 0.3629, 0.9954, 0.6763], ["O", 0.4779, 0.0036, 0.6275], ["Si", 0.9666, 0.8653, 0.7478], ["O", 0.3285, 0.2866, 0.8204], ["La", 0.1861, 0.5152, 0.6705], ["La", 0.027, 0.818, 0.8592], ["O", 0.866, 0.6048, 0.8229], ["O", 0.1612, 0.33, 0.9622], ["O", 0.1469, 0.3311, 0.6306], ["La", 0.9725, 0.2202, 0.773], ["O", 0.8707, 0.3496, 0.6752], ["Si", 0.2254, 0.59, 0.8758], ["La", 0.9796, 0.1213, 0.667], ["O", 0.4345, 0.7186, 0.772], ["La", 0.3591, 0.5193, 0.9328], ["La", 0.7769, 0.8926, 0.8167], ["Si", 0.6896, 0.5225, 0.8214], ["O", 0.4114, 0.6583, 0.6945], ["O", 0.8225, 0.6702, 0.6274], ["O", 0.5174, 0.9977, 0.9655], ["O", 0.5518, 0.8497, 0.8385], ["La", 0.9394, 0.2696, 0.9252], ["O", 0.1122, 0.6482, 0.8708], ["O", 0.2242, 0.2583, 0.7607], ["O", 0.8613, 0.2012, 0.8727], ["O", 0.5193, 0.1606, 0.9], ["O", 0.6204, 0.6263, 0.8155], ["O", 0.9824, 0.4871, 0.628], ["O", 0.6678, 0.8138, 0.6282], ["La", 0.9864, 0.752, 0.6793], ["O", 0.3678, 0.1835, 0.9641], ["O", 0.2054, 0.321, 0.692], ["O", 0.8336, 0.1929, 0.6278], ["La", 0.3242, 0.772, 0.8119], ["O", 0.5027, 0.2821, 0.7101], ["Si", 0.6824, 0.6759, 0.6407], ["La", 0.8529, 0.3949, 0.8545], ["La", 0.6666, 0.199, 0.7084], ["O", 0.6599, 0.8474, 0.9665], ["O", 0.3764, 0.7004, 0.8925], ["La", 0.5433, 0.634, 0.8659], ["O", 0.5096, 0.4877, 0.9652], ["O", 0.0251, 0.829, 0.9094], ["O", 0.0059, 0.1026, 0.8152], ["O", 0.6384, 0.4572, 0.8541], ["O", 0.695, 0.3377, 0.6293], ["O", 0.0752, 0.9837, 0.6849], ["O", 0.6139, 0.6188, 0.9121], ["La", 0.2846, 0.8011, 0.7379], ["La", 0.6068, 0.3906, 0.9249], ["O", 0.7049, 0.6876, 0.6747], ["La", 0.8211, 0.8355, 0.9243], ["La", 0.1979, 0.0812, 0.9264], ["O", 0.1701, 0.8438, 0.9636]]}, "definitions": "The barrier for holes is the channel's valence edge less the insulator's, and that for electrons is the insulator's conduction edge less the channel's. By our own rule, the glass's valence edge passes over one filled level for every 20 anions, which in oxides usually puts it 0.2 to 0.7 eV under the highest, and with nitrogen can put it further. Its conduction edge passes over up to as many empty levels that are spread over fewer than ten atoms.", "run_times": ["r²SCAN and HSE06 on the channel's crystal (8 atoms): 8 s on 16 vCPUs (Intel Xeon).", "melt, quench and vibrations of the glass with PET-MAD, 6 runs (91 atoms): 763 to 1,144 s each on 4 vCPUs (Intel Xeon).", "r²SCAN relaxation of the glass in the DFT code, 6 runs (91 atoms): 180 to 575 s each on 16 vCPUs (AMD EPYC, Intel Xeon).", "levels of the glass in the DFT code, once with HSE06 and twice with dielectric-dependent PBE0, 6 runs (91 atoms): 192 to 446 s each on 16 vCPUs (AMD EPYC, Intel Xeon).", "melt and quench of the insulator on the channel with PET-MAD, 10 runs (271 atoms): 751 to 9,684 s each on 16 vCPUs (AMD EPYC, Intel Xeon).", "r²SCAN relaxation of the stack in the DFT code, 10 runs (367 atoms): 260 to 487 s each on 16 vCPUs (AMD EPYC)."]}